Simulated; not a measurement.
{"formula": "Ag5PTe6", "space_group": "C2/m", "property": "optical response and colour of a metal", "method": {"name": "r²SCAN+rVV10", "program": "dft", "known_error": "In our tests on 21 metals, its reflectance near 633 nm missed the measured one by 4 percentage points in the median, but by 19 to 28 in copper, TiN and AuAl₂, and in an earlier test by 38 in VN."}, "notes": ["The spectrum is that of independent particles, without local fields or spin–orbit coupling. The free electrons' damping isn't calculated, but taken as 0.1 eV. The transitions between bands are smeared by 0.1 eV, and their lifetimes, which would smooth peaks and dips, are left out.", "A reflectance is a flat surface's at normal incidence, and the colour is that of its mirror reflection in daylight. They and ε are means over polarisations. The film is free-standing and has that mean ε, and the sunlight is AM1.5G. The sphere is far smaller than the wavelength, and a value for a range is a mean over photon energy. The dip is the lowest clear local minimum from 390 to 750 nm, and its place is only rough.", "r²SCAN+rVV10 puts the filled d bands of Ag too high, so any transitions from them begin too low, in a true metal by some tenths of an eV.", "The lowest plasmon is taken as the first energy at which ε₁ rises through zero with an ε₂ under 2, or under 5 if that zero is sharp. The strongest peak of energy loss can lie far higher. Over 8 eV ε₁ often grazes zero, so the plasmon can be many eV wide, and another zero could have counted. Its energy hasn't been tested against measurement."], "structure": {"cell": {"a": 7.126, "b": 12.232, "c": 7.085, "beta": 110.23}, "sites": [["Ag", "2a", 0, 0, 0], ["Ag", "4g", 0, 0.3392, 0], ["Ag", "4h", 0, 0.1707, 0.5], ["P", "2d", 0, 0.5, 0.5], ["Te", "4i", 0.2457, 0, 0.725], ["Te", "8j", 0.2331, 0.3384, 0.7546]], "relaxed_in": "r²SCAN+rVV10", "starting_structure": "a calculated one from the Alexandria database"}, "values": {"unscreened_plasma_energy_of_free_electrons_eV": 4.09, "least_unscreened_plasma_energy_over_polarisations_eV": 3.88, "polarisation_of_plasmon_and_onset": "in the direction in which the crystal conducts best", "lowest_plasmon_eV": 15.17, "interband_onset_eV": null, "reflectance_percent": {"450 nm": 57, "550 nm": 56, "633 nm": 56, "650 nm": 55}, "permittivity_at_633_nm": {"ε1": -2.1, "ε2": 20}, "dip_in_reflectance": {"wavelength_nm": 720, "reflectance_percent": 53}, "interband_ε2": {"0.5 eV": 138, "0.75 eV": 60, "1 eV": 27, "1.25 eV": 15, "1.5 eV": 12, "2 eV": 20, "3 eV": 11, "5 eV": 6.0}, "plasmonic_quality_−ε1/ε2_at_633_nm": 0.1, "colour_CIELAB": {"L*": 80, "a*": 1, "b*": -1, "C*": 1}, "sunlight_absorbed_by_an_opaque_piece_percent": 36, "daylight_through_a_10_nm_film_percent": 25, "width_of_hyperbolic_range_eV": 0.0, "absorption_of_a_small_sphere_in_water_um2_per_um3": {"400 to 700 nm": 18, "700 to 1350 nm": 6.5}, "mean_interband_ε2_from_800_to_2500_nm": 41}, "ground_state": {"method": "r²SCAN+rVV10", "program": "dft", "energy_above_hull_meV_per_atom": 61, "magnetic_order": "none"}, "notes_on_the_results": {"notes": ["The free electrons' plasma energy is 4.09 eV (4.3 at 55° from c, 4.0 along b and 3.9 at 34° from a). The plasmon is given for light polarised in the direction in which the crystal conducts best. With the transitions between bands, the lowest plasmon lies at 15.17 eV, where that polarisation's ε₁ rises through zero and ε₂, with the free electrons' part, is 0.75.", "Up to 8 eV, the mean ε₂ of the transitions between bands has a local peak of 20 at 2.0 eV. For light polarised in the direction in which the crystal conducts best, the ε₂ of the transitions between bands is already over 1 at 0.3 eV, the lowest energy that is looked at, so no onset is given. A clear window, in which it stays under 1 just above the plasmon, is looked for only where the plasmon lies under 5 eV.", "At 633 nm, by axis, ε is −5.1 + 18i at 50° from c, −1.6 + 15i along b and 0.57 + 28i at 30° from a. Depending on the polarisation, the reflectance runs from 52 to 59%, a contrast of 7 points.", "The absorption of a small sphere of it in water has no strong, clear peak between 0.5 and 5 eV, but rises to 88 μm² per μm³ by 5 eV. The sphere's plasmon needs ε₁ near −3.5 and a small ε₂.", "From 1.50 eV to 1.97 eV, ε₁ is negative for one polarisation and positive for another. But to count as hyperbolic it has to be larger in size than ε₂ in both, and no such range is 0.05 eV wide. Within that stretch it comes nearest at 1.67 eV, where ε is −4.7 + 12i along b and 6.8 + 17i at 34° from c."]}, "run_times": {"this_property": ["r²SCAN+rVV10 single point with independent-particle optics (12 atoms, 6×6×6 k-mesh, 181 bands, k·p interpolation between the k-points): 81 s on 16 vCPUs (Intel Xeon)."]}}